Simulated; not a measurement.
{"formula": "CoPd3Al6", "space_group": "P3m1", "property": "electric field gradients and quadrupole couplings", "method": {"name": "r²SCAN", "program": "our DFT code", "known_error": "In our tests on 74 crystals, 83 quadrupole couplings of various elements lay typically 10% from the measured ones, and within 25% four times in five, though small ones can be far off."}, "notes": ["The gradients are for atoms at rest. Vzz is the tensor's principal value of largest size. A coupling is the size of eQVzz/h, for the isotope's tabulated quadrupole moment Q (Stone, IAEA, INDC(NDS)-0833, 2021). A site's number counts its element's sites in the structure's order.", "The remaining notes are on the crystal's structure and ground state.", "r²SCAN puts the magnetic metals Cr, Fe and Co too low in energy beside many of their compounds, so one that has been made can seem unstable, most of all where that element is among its competing phases."], "caution": "Some of these results are doubtful; see the notes after them.", "structure": {"cell": {"a": 4.148, "c": 10.231}, "sites": [["Co", "1a", 0, 0, 0], ["Pd", "1a", 0, 0, 0.4964], ["Pd", "1b", "1/3", "2/3", 0.1508], ["Pd", "1b", "1/3", "2/3", 0.6561], ["Al", "1a", 0, 0, 0.2439], ["Al", "1a", 0, 0, 0.7664], ["Al", "1b", "1/3", "2/3", 0.3956], ["Al", "1b", "1/3", "2/3", 0.9041], ["Al", "1c", "2/3", "1/3", 0.0509], ["Al", "1c", "2/3", "1/3", 0.5772]], "relaxed_in": "r²SCAN", "starting_structure": "a calculated one, made by putting other elements into a structure from the Materials Project or the Crystallography Open Database and relaxing it with the learned potential PET-OMat"}, "values": {"sites": {"Co": {"Vzz_1e21_V_per_m2": -1.31, "asymmetry": 0.0, "isotope": "59Co", "quadrupole_coupling_size_MHz": 13.3, "highest_NQR_line_MHz": 2.86}, "Pd1": {"Vzz_1e21_V_per_m2": -1.71, "asymmetry": 0.0, "isotope": "105Pd", "quadrupole_coupling_size_MHz": 27.2, "highest_NQR_line_MHz": 8.16}, "Pd2": {"Vzz_1e21_V_per_m2": -1.86, "asymmetry": 0.0, "isotope": "105Pd", "quadrupole_coupling_size_MHz": 29.6, "highest_NQR_line_MHz": 8.89}, "Pd3": {"Vzz_1e21_V_per_m2": -2.7, "asymmetry": 0.0, "isotope": "105Pd", "quadrupole_coupling_size_MHz": 43.1, "highest_NQR_line_MHz": 12.9}, "Al1": {"Vzz_1e21_V_per_m2": -2.44, "asymmetry": 0.0, "Vzz_axis": "along c (along its bonds to Co and Pd)", "isotope": "27Al", "quadrupole_coupling_size_MHz": 8.63, "highest_NQR_line_MHz": 2.59}, "Al2": {"Vzz_1e21_V_per_m2": -2.82, "asymmetry": 0.0, "Vzz_axis": "along c (towards a neighbouring Co)", "isotope": "27Al", "quadrupole_coupling_size_MHz": 9.99, "highest_NQR_line_MHz": 3.0}, "Al3": {"Vzz_1e21_V_per_m2": -2.52, "asymmetry": 0.0, "Vzz_axis": "along c (towards a neighbouring Pd)", "isotope": "27Al", "quadrupole_coupling_size_MHz": 8.94, "highest_NQR_line_MHz": 2.68}, "Al4": {"Vzz_1e21_V_per_m2": -1.66, "asymmetry": 0.0, "Vzz_axis": "along c (towards a neighbouring Pd)", "isotope": "27Al", "quadrupole_coupling_size_MHz": 5.88, "highest_NQR_line_MHz": 1.76}, "Al5": {"Vzz_1e21_V_per_m2": 4.15, "asymmetry": 0.0, "Vzz_axis": "along c", "isotope": "27Al", "quadrupole_coupling_size_MHz": 14.7, "highest_NQR_line_MHz": 4.41}, "Al6": {"Vzz_1e21_V_per_m2": 4.17, "asymmetry": 0.0, "Vzz_axis": "along c", "isotope": "27Al", "quadrupole_coupling_size_MHz": 14.8, "highest_NQR_line_MHz": 4.44}}}, "ground_state": {"method": "r²SCAN", "program": "our DFT code", "energy_above_hull_meV_per_atom": 39, "magnetic_order": "none"}, "notes_on_the_results": {"notes": ["By Löwdin's projections, Al2's p orbital along the axis of Vzz holds 0.84 electrons, and the two across it 0.66 each on average; Al5's p orbital along the axis of Vzz holds 0.57 electrons, and the two across it 0.81 each on average; Al6's p orbital along the axis of Vzz holds 0.54 electrons, and the two across it 0.81 each on average. These counts move charge from anions to cations, so they compare only between sites with like neighbours, and to about 0.03 electron. In our tests such counts followed large changes of a gradient, but not always those of about 10%.", "The gradient at Pd1, Pd2 and Pd3 is what is left of large parts that cancel. In our repeats of gradients over 0.3 × 10²¹ V/m² that passed our other checks, our DFT code's and VASP's sizes differed by over a quarter at 3 of 36 sites of Pd and 12 of 55 of Pt.", "At Co, Pd1, Pd2 and Pd3, a coarser mesh of k-points may change the gradient by up to a quarter, or by 0.04 × 10²¹ V/m² where it is small."]}, "run_times": {"this_property": ["Our DFT code, r²SCAN single point with electric field gradients, 2 runs (10 atoms): 7 s (1,125 k-points) and 21 s (3,087 k-points) on 16 vCPUs (AMD EPYC).", "Our DFT code, r²SCAN single point (10 atoms, 576 k-points): 31 s on 4 vCPUs (AMD EPYC).", "Together these used 9.5 vCPU-minutes."]}}